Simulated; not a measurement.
{"formula": "Mg2PdSi2", "space_group": "P4/mbm", "property": "Bader charges", "method": {"name": "r²SCAN, with Bader's analysis of the density", "program": "our DFT code", "known_error": "In our tests on over 100 crystals, our DFT code's and VASP's mean charges of an element differed by 0.01 e in the median, and by about 0.3 e at most, in perchlorates, where our DFT code's match a calculation with all the electrons."}, "notes": ["A Bader charge is not an oxidation state: in a salt it's usually smaller, and in an alloy it also counts how the atoms share the space.", "Our own script averages the atoms' charges, and gives any maximum of the density on a bond between two like atoms of a non-metal or metalloid to those atoms.", "Electrons between the atoms, as in an electride, count as an atom's unless the density has a maximum there."], "caution": "The crystal's structure or ground state is in some doubt; see the notes after the results.", "values": {"mean_charges_e": {"Mg": 1.62, "Pd": -1.2, "Si": -1.02}, "mean_basin_volumes_Å3": {"Mg": 6.1, "Pd": 24.4, "Si": 23.5}}, "structure": {"cell": {"a": 6.299, "c": 4.217}, "sites": [["Mg", "4g", 0.1746, 0.6746, 0], ["Pd", "2b", 0, 0, 0.5], ["Si", "4h", 0.3659, 0.8659, 0.5]], "relaxed_in": "r²SCAN", "starting_structure": "a calculated one from the Alexandria database"}, "ground_state": {"method": "r²SCAN", "program": "our DFT code", "energy_above_hull_meV_per_atom": 43, "magnetic_order": "none"}, "notes_on_the_results": {"notes": ["The remaining notes are on the crystal's structure and ground state.", "Another structure of this formula, one from OQMD in space group C2/m, lies 22 meV per atom below the crystal."]}, "run_times": {"this_property": ["Our DFT code, r²SCAN single point with Bader charges (10 atoms, 512 k-points): 33 s on 4 vCPUs (Intel Xeon)."]}}